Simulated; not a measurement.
{"formula": "CaTi2F10", "space_group": "C2", "property": "surface energy and band edges", "of": {"face": "(1 0 0)", "termination": "2 F, with CaTi2F6 at 1.82 Å beneath it as cut"}, "method": {"name": "r²SCAN on a slab, with HSE06 for the band edges that are marked so", "program": "dft", "known_error": "In our tests on ten faces, ionisation energies were on average 0.4 eV off in HSE06 and 0.8 in r²SCAN, and up to 1.1 and 1.7 too low (MgO), and seven faces' affinities 0.3 and 0.4 eV off on average, and up to 0.9 and 1.2; the surface energy is untested."}, "notes": ["The band edges are the crystal's own, and leave out the face's states in the gap.", "The cut breaks 3.9 Ca–F (2.23 Å) bonds per nm², for the two new faces together.", "The slab is bare and stoichiometric. A learned potential (PET-OMat) chose its cut and starting positions, from which r²SCAN relaxed it, with its middle held. A reconstruction may have been missed.", "The remaining notes are on the crystal's structure and ground state.", "The gap of a halide in r²SCAN is typically 25 to 35% too narrow, by our tests."], "values": {"surface_energy_J_per_m2": 0.25, "ionisation_energy_eV": 10.41, "electron_affinity_eV": 5.51, "ionisation_energy_hse06_eV": 11.57, "electron_affinity_hse06_eV": 5.03, "gap_at_face_eV": 4.68, "filled_surface_states_above_valence_top_eV": 0.21, "tensile_surface_stress_averaged_over_directions_N_per_m": 0.3, "outer_atoms_move_out_from_slab_middle_A": {"F": 0.02}}, "structure": {"cell": {"a": 9.067, "b": 6.547, "c": 7.738, "beta": 117.09}, "sites": [["Ca", "2a", 0, 0, 0], ["Ti", "4c", 0.0096, 0.4609, 0.258], ["F", "2a", 0, 0.3993, 0], ["F", "2b", 0, 0.5029, 0.5], ["F", "4c", 0.0189, 0.7309, 0.1954], ["F", "4c", 0.0181, 0.181, 0.7515], ["F", "4c", 0.2275, 0.44, 0.3844], ["F", "4c", 0.2238, 0.4902, 0.862]], "relaxed_in": "r²SCAN", "starting_structure": "a calculated one from the Materials Project", "slab": {"atoms": 65, "thickness_A": 20.2, "surface_cell": {"a": 6.55, "b": 7.74, "gamma": 90.0}}}, "ground_state": {"method": "r²SCAN", "program": "dft", "energy_above_hull_meV_per_atom": 38, "magnetic_order": "none"}, "notes_on_the_results": {"notes": ["The remaining notes are on the crystal's structure and ground state.", "The crystal lies 38 meV per atom above another structure of this formula, one from our own calculations in space group Pban."]}, "run_times": {"this_property": ["The learned potential PET-OMat, first guess at the structure, which DFT may not use (13 atoms): 14 s on 4 vCPUs (AMD EPYC).", "The learned potential PET-OMat, screening and relaxations of candidate slabs, 4 runs (at most 128 atoms): from 2.0 min (1 face) to 12 min (13 faces) on 16 vCPUs (AMD EPYC), summing to 22 min.", "r²SCAN relaxation in a fixed cell, 7 runs (cell with vacuum): from 44 s (52 atoms, 6 k-points, 12 steps) to 2.6 min (117 atoms, 3 k-points, 9 steps) on 16 vCPUs (Intel Xeon), summing to 9.3 min.", "r²SCAN single point, 10 runs: from 13 s (26 atoms, 30 k-points) to 1.8 min (104 atoms, 6 k-points, cell with vacuum) on 16 vCPUs, summing to 7.8 min.", "r²SCAN single point, 5 runs: from 31 s (13 atoms, 72 k-points) to 66 s (26 atoms, 48 k-points) on 4 vCPUs (Intel Xeon), summing to 4.0 min.", "r²SCAN single point with band energies, 3 runs (cell with vacuum): from 50 s (78 atoms, 12 k-points, bands at 14 k-points) to 6.4 min (117 atoms, 8 k-points, bands at 14 k-points) on 16 vCPUs, summing to 8.8 min.", "r²SCAN single point with band energies, 2 runs (13 atoms, bands at 1 k-point): 16 s (36 k-points) and 18 s (45 k-points) on 4 vCPUs (Intel Xeon).", "HSE06 single point with band energies (13 atoms, 36 k-points, bands at 1 k-point): 18 s on 16 vCPUs (Intel Xeon).", "HSE06 single point, 3 runs (cell with vacuum): from 32 s (39 atoms, 4 k-points) to 1.9 min (78 atoms, 2 k-points) on 16 vCPUs (Intel Xeon), summing to 3.7 min.", "Together these used 14 vCPU-hours.", "These runs were for 5 cuts of its faces together."]}}